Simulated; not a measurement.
{"formula": "LaZn4Si3", "space_group": "P4/mmm", "property": "orbital make-up of the electronic states", "method": {"name": "r²SCAN, with Löwdin's projections of the states", "program": "our DFT code", "known_error": "In our tests on 61 crystals, our DFT code and VASP agreed within 0.05 eV on a centre and 1 point on a share nine times in ten, but another choice of orbitals often changes a share by 10 to 60% of itself, and typically moves a centre by 0.1 eV, or by 0.3 for an early metal's d and 0.7 for a metal's p."}, "notes": ["Our DFT code projects the states on free atoms' orbitals, made orthogonal by Löwdin's method, and our own script averages over energy, so counts and shares are approximate.", "A shell's centre is the mean energy of the middle 80% of its filled states, over all its element's atoms, and its marks are the means around their 10% and 90% points. Its count includes its share of the bonds, so a formally empty shell has one too.", "In our tests against measurement (in arXiv:1505.05245 and arXiv:2007.11150), r²SCAN put the d states of Zn and Cd 1.6 to 3.2 eV too high.", "Energies are from the Fermi level, and states are counted down to −12 eV, or −17 for La 5d, Zn 3d and Si 3p. A shell may have gaps between its marks, so its centre is a mean and needn't be a level. Weight in a distant band can pull a mark far out, and the centre too.", "Densities of states are of both spins, and are converged to about 5%, except beside narrow peaks and in dips. Those at the Fermi level are averaged over about 0.1 eV, so beside a steep edge they take in its tail.", "The d shell of La is wide enough to take in part of the neighbours' states, so its weight in the filled states and at the Fermi level can be too high.", "The f shell of La is empty in the free atom, so its count is mixed in from other states, and its weight in the filled states and at the Fermi level depends much on the projection."], "caution": "Some of these results are doubtful; see the notes after them.", "values": {"filled_shells": {"La 5d": {"electrons_per_atom": 2.4, "centre_eV": -3.64, "lower_mark_eV": -8.9, "upper_mark_eV": -1.1}, "La 4f": {"electrons_per_atom": 0.3, "centre_eV": -1.71, "lower_mark_eV": -5.5, "upper_mark_eV": -0.2}, "Zn 3d": {"electrons_per_atom": 9.9, "centre_eV": -8.22, "lower_mark_eV": -8.6, "upper_mark_eV": -7.8}, "Si 3p": {"electrons_per_atom": 3.6, "centre_eV": -3.9, "lower_mark_eV": -7.8, "upper_mark_eV": -1.3}}, "states_at_the_fermi_level_per_eV_per_atom": 0.21, "mean_states_per_eV_per_atom_in_ranges_from_the_fermi_level": {"−1.5 to 0 eV": 0.21, "−0.3 to 0 eV": 0.19, "0 to 0.3 eV": 0.21, "0 to 1.5 eV": 0.55}, "shares_at_the_fermi_level_percent": {"Si 3p": 33, "La 5d": 18, "La 4f": 7, "Zn 3d": 2, "the rest": 40}, "states_at_the_fermi_level_per_eV_per_atom_of_its_element": {"La 5d": 0.29, "La 4f": 0.12, "Zn 3d": 0.008, "Si 3p": 0.18}}, "structure": {"cell": {"a": 4.382, "c": 7.454}, "sites": [["La", "1a", 0, 0, 0], ["Zn", "4i", 0, 0.5, 0.3252], ["Si", "1b", 0, 0, 0.5], ["Si", "2h", 0.5, 0.5, 0.1565]], "relaxed_in": "r²SCAN", "starting_structure": "a calculated one from the Alexandria database"}, "ground_state": {"method": "r²SCAN", "program": "our DFT code", "energy_above_hull_meV_per_atom": 69, "magnetic_order": "none"}, "notes_on_the_results": {"notes": ["Within 1.5 eV of the Fermi level the density of states, per eV and atom and averaged over about 0.1 eV, is highest (0.90) at the upper end of that range. Within 1.5 eV of the Fermi level it is lowest (0.17) at −0.25 eV.", "The rest of the states lies in shells that aren't named, such as most elements' outer s, or in no orbital, as between the atoms. At the Fermi level it is so large that the named shells are a poor description. Most metals' empty p shells aren't projected on, so their neighbours' counts and shares take in part of that weight."]}, "run_times": {"this_property": ["Our DFT code, r²SCAN single point with density of states (8 atoms, 320 k-points, 2,025-point k-mesh for the density of states): 13 s on 16 vCPUs (AMD EPYC)."]}}